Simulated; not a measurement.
{"material": "amorphous SiO₂/largely crystalline HfO₂ with an oxide layer of Li, at 3.6×10¹⁴ cations/cm²", "family": "thinner and thicker dipole layers between amorphous silica and largely crystalline hafnia", "design": {"dopant": "Li", "codopant": null, "share": 50, "cations": 4}, "added_cations_1e14_per_cm2": {"Li": 3.63}, "method": "Learned potentials made this structure. NEP89 quenched the two films, and PET-MAD relaxed them, and then, with every mass set to 25 u, melted the middle of the stack at 5000 K, held it at 3200 K for 4.5 ps, cooled it to 1400 K in 9 ps and then to 100 K, and relaxed it. r²SCAN at 500 eV (PAW, Γ point, dipole correction) then relaxed it for up to 12 steps, towards 0.12 eV/Å. Atoms tagged 0 stayed where the potentials put them, and those tagged 2 moved as one body. The undoped stacks' and crystalline oxides' values were calculated beforehand in the DFT code, with the same PAW files. A threshold shift is the vacuum step of a blank, which is the same stack with a layer of HfO₂, less this stack's. The blank's layer has as many cations as this one. What HSE06 adds to the blank is taken from a blank with eight. No cell was tested for whether bonds still join the silica to the hafnia.", "check_against_measurements": "At this dose the method failed its check. With La, Al and Y, mean shifts from the blank were 0.165 V off, where predicting no shift gives 0.166, though the three came out in the measured order. From the stack with no layer, which wasn't the check's zero, they were 0.05 V off. The measured values were interpolated or scaled from other doses, and the other elements and quantities are unchecked at this one. No measured shift was compared for Li.", "limits": "There is no silicon channel, gate metal or fixed charge, and the layer was put at the interface by hand. The potentials have no explicit long-range electrostatics. PET-MAD's energies favour large dipoles more than r²SCAN's do, so it probably exaggerates differences between layers. The slab's free faces can set its gap. The melt's height is fixed by an assumed volume for each oxide, which the added thickness mostly repeats.", "note": "This is one small glass. Its step scatters from glass to glass by 0.6 to 1.2 V, depending on the layer, so only the mean of many is a prediction. A state's shares are as the DFT code divides it among the atoms, and another division would give other shares.", "zero_of_the_shifts": "The blank only adds HfO₂ to HfO₂, which should shift nothing, yet its vacuum step lies 0.21 ± 0.05 V from that of the stack with no layer, for an unknown cause. So the zero of these shifts is unsure by about that much, and those from the blank were mostly more negative than the measured ones.", "threshold_shift_of_all_cells_V": {"mean": -0.721, "standard_error": 0.085, "cells": 127, "mean_from_the_stack_with_no_layer": -0.509}, "r2SCAN": {"vacuum_step_hafnia_less_silica_eV": -1.558, "slab_gap_eV": 4.039, "highest_filled_state_shares": {"O": 0.93, "Si": 0.05, "Hf": 0.0, "Li": 0.02}, "lowest_empty_state_shares": {"O": 0.39, "Si": 0.0, "Hf": 0.61, "Li": 0.0}, "threshold_shift_V": -0.234, "largest_force_left_eV_per_angstrom": 0.118, "dopants": {"Li": {"effective_coordination_number": 2.65, "oxygen_bond_angstrom": 1.952, "share_of_its_oxygens_on_Si": 0.56, "share_of_its_oxygens_on_Hf": 0.67}}, "Si_O_Si_bridges": 44, "oxygens_on_one_Si": 8, "O_O_bonds": 0}, "structure_from_the_learned_potentials": {"cell_angstrom": [10.5, 10.5, 27.0], "elements": "O Si O O O O O O O O O O O Si Si Si O O Si Si O O O O Si Si O Si Si O Si O Si O O O O Si O Si Si O O O Si O O O O O Si O O O O O O O Si O Si O Si O O Si Si Si Si O O O O Hf O O O Hf O O O Hf O O Hf O O Hf Hf O O Hf O O O O Hf O O O O Hf Hf O Hf O Hf Hf O Hf O O O Hf O O Hf O O Hf O O O Hf Hf O Hf O O O O Hf Hf O O Hf O O O O O Hf O O Li Li Li O O Li", "tags": "100110001110111100110010000011100110110001111101011010011110000111001100121121222111221122211111122121222221211212221121221121112212211221112221111111", "positions_angstrom": [[4.773, 9.501, 10.828], [8.002, 7.991, 6.111], [7.133, 3.147, 7.482], [7.703, 6.688, 9.608], [9.644, 5.657, 13.463], [8.863, 3.274, 5.574], [6.727, 7.056, 5.725], [1.797, 2.548, 8.561], [0.218, 8.099, 14.318], [4.229, 5.638, 12.98], [3.119, 6.802, 10.848], [3.029, 1.208, 6.647], [9.784, 7.481, 11.917], [7.001, 10.396, 13.001], [9.277, 4.453, 14.446], [3.127, 6.786, 12.482], [7.755, 9.486, 5.45], [6.931, 1.698, 5.226], [4.134, 4.021, 12.418], [4.109, 9.683, 12.282], [6.109, 5.636, 7.858], [7.339, 0.576, 7.586], [10.449, 3.291, 10.398], [2.779, 5.827, 8.463], [5.842, 5.8, 6.27], [6.678, 1.872, 8.353], [9.803, 2.257, 8.03], [6.895, 0.259, 6.027], [4.017, 8.912, 9.537], [1.63, 6.435, 12.939], [0.091, 6.947, 13.224], [10.271, 7.116, 8.242], [10.006, 3.238, 6.712], [2.719, 0.083, 12.114], [5.475, 3.289, 11.924], [5.298, 10.439, 6.029], [5.162, 5.403, 10.08], [6.951, 2.677, 11.516], [10.113, 4.796, 7.158], [2.876, 5.554, 6.863], [8.895, 7.682, 8.901], [6.928, 2.078, 9.942], [8.101, 3.736, 11.671], [5.339, 10.29, 13.093], [9.41, 8.98, 11.472], [0.296, 9.774, 11.836], [8.03, 8.326, 7.696], [3.172, 4.237, 11.054], [1.516, 6.285, 6.278], [7.984, 9.549, 11.975], [1.572, 10.217, 10.912], [4.183, 9.732, 8.195], [7.235, 1.43, 12.555], [0.881, 2.665, 6.062], [4.234, 6.1, 6.14], [9.3, 8.883, 9.864], [3.652, 8.253, 12.98], [2.407, 9.152, 9.964], [3.509, 5.472, 9.979], [3.01, 3.944, 6.67], [10.464, 6.344, 6.819], [6.355, 4.455, 5.455], [4.367, 0.51, 7.233], [10.355, 3.25, 14.283], [0.854, 0.819, 9.995], [6.088, 6.449, 9.229], [2.219, 2.569, 6.981], [7.271, 3.165, 5.87], [0.404, 2.251, 9.321], [5.07, 7.704, 9.142], [9.401, 7.14, 5.812], [5.075, 1.674, 8.135], [7.392, 10.066, 17.727], [9.112, 10.086, 21.347], [5.417, 9.699, 16.169], [0.456, 9.976, 17.865], [5.612, 8.622, 19.953], [9.138, 5.992, 17.632], [2.112, 0.845, 19.767], [2.113, 3.371, 19.955], [7.362, 0.88, 21.722], [7.424, 8.846, 16.126], [0.335, 4.7, 17.997], [8.97, 7.442, 16.238], [7.361, 7.504, 20.243], [3.86, 6.13, 21.714], [5.652, 7.215, 15.979], [3.804, 3.03, 15.816], [2.112, 10.088, 21.348], [3.863, 8.938, 21.774], [9.11, 0.84, 19.764], [5.543, 0.623, 17.633], [5.588, 1.915, 15.968], [7.174, 2.022, 18.121], [2.026, 1.862, 15.885], [7.328, 7.268, 18.131], [7.147, 3.188, 16.368], [3.862, 0.88, 21.718], [2.112, 8.621, 19.956], [7.417, 9.793, 14.412], [5.613, 6.097, 19.761], [1.954, 5.92, 17.678], [3.862, 2.255, 20.247], [9.112, 3.366, 19.958], [5.612, 4.839, 21.343], [7.359, 3.69, 21.773], [3.86, 7.506, 20.245], [0.455, 3.282, 16.415], [7.361, 8.938, 21.77], [3.823, 8.507, 16.526], [3.835, 1.988, 17.931], [0.363, 3.687, 21.773], [7.466, 4.768, 17.593], [5.613, 10.089, 21.347], [9.114, 8.617, 19.955], [0.359, 6.128, 21.723], [9.181, 0.675, 17.629], [2.128, 7.248, 16.205], [9.115, 6.09, 19.762], [2.124, 0.595, 17.609], [2.106, 6.094, 19.764], [3.862, 3.689, 21.773], [7.7, 4.111, 14.637], [0.326, 8.538, 16.277], [0.361, 7.5, 20.248], [2.237, 9.752, 15.924], [5.797, 6.031, 17.608], [3.768, 9.841, 18.037], [0.362, 8.937, 21.774], [7.361, 6.131, 21.714], [9.308, 9.932, 16.063], [2.112, 4.838, 21.346], [7.361, 2.253, 20.248], [0.345, 7.268, 18.054], [5.229, 4.484, 16.305], [0.362, 2.252, 20.247], [5.612, 3.372, 19.952], [2.388, 4.355, 16.472], [9.044, 2.312, 16.42], [0.484, 1.99, 18.064], [5.614, 0.846, 19.766], [9.112, 4.837, 21.347], [0.36, 0.878, 21.718], [3.908, 6.967, 18.048], [9.893, 3.174, 12.152], [8.955, 4.369, 10.207], [1.894, 0.5, 14.464], [3.669, 3.289, 13.806], [9.752, 4.962, 15.936], [5.52, 5.73, 14.637]]}, "structure_after_r2SCAN": {"cell_angstrom": [10.5, 10.5, 27.0], "elements": "O Si O O O O O O O O O O O Si Si Si O O Si Si O O O O Si Si O Si Si O Si O Si O O O O Si O Si Si O O O Si O O O O O Si O O O O O O O Si O Si O Si O O Si Si Si Si O O O O Hf O O O Hf O O O Hf O O Hf O O Hf Hf O O Hf O O O O Hf O O O O Hf Hf O Hf O Hf Hf O Hf O O O Hf O O Hf O O Hf O O O Hf Hf O Hf O O O O Hf Hf O O Hf O O O O O Hf O O Li Li Li O O Li", "tags": "100110001110111100110010000011100110110001111101011010011110000111001100121121222111221122211111122121222221211212221121221121112212211221112221111111", "positions_angstrom": [[4.687, 9.301, 10.819], [8.002, 7.991, 6.111], [7.133, 3.147, 7.482], [7.671, 6.737, 9.624], [9.434, 5.642, 13.262], [8.863, 3.274, 5.574], [6.727, 7.056, 5.725], [1.797, 2.548, 8.561], [-0.028, 8.095, 14.096], [4.083, 5.53, 12.942], [3.048, 6.746, 10.845], [3.029, 1.208, 6.647], [9.75, 7.443, 11.685], [6.872, 10.288, 12.883], [8.957, 4.383, 14.14], [3.002, 6.704, 12.468], [7.755, 9.486, 5.45], [6.931, 1.698, 5.226], [4.03, 3.926, 12.317], [3.999, 9.577, 12.238], [6.109, 5.636, 7.858], [7.339, 0.576, 7.586], [10.458, 3.157, 10.462], [2.779, 5.827, 8.463], [5.842, 5.8, 6.27], [6.678, 1.872, 8.353], [9.803, 2.257, 8.03], [6.895, 0.259, 6.027], [3.949, 8.835, 9.473], [1.487, 6.366, 12.882], [-0.068, 6.892, 13.06], [10.271, 7.116, 8.242], [10.006, 3.238, 6.712], [2.631, -0.015, 12.025], [5.438, 3.258, 11.914], [5.298, 10.439, 6.029], [5.165, 5.428, 10.104], [6.911, 2.622, 11.537], [10.113, 4.796, 7.158], [2.876, 5.554, 6.863], [8.895, 7.682, 8.901], [6.918, 2.079, 9.948], [8.099, 3.633, 11.78], [5.206, 10.303, 12.968], [9.351, 8.98, 11.371], [0.224, 9.777, 11.774], [8.03, 8.326, 7.696], [3.153, 4.164, 10.919], [1.516, 6.285, 6.278], [7.901, 9.516, 11.83], [1.504, 10.136, 10.81], [4.183, 9.732, 8.195], [7.164, 1.343, 12.551], [0.881, 2.665, 6.062], [4.234, 6.1, 6.14], [9.297, 8.957, 9.765], [3.53, 8.173, 12.998], [2.332, 9.056, 9.874], [3.512, 5.461, 9.948], [3.01, 3.944, 6.67], [10.464, 6.344, 6.819], [6.355, 4.455, 5.455], [4.367, 0.51, 7.233], [10.039, 3.165, 14.026], [0.831, 0.718, 9.852], [6.072, 6.457, 9.217], [2.219, 2.569, 6.981], [7.271, 3.165, 5.87], [0.401, 2.202, 9.301], [4.98, 7.64, 9.028], [9.401, 7.14, 5.812], [5.075, 1.674, 8.135], [7.079, 9.977, 17.52], [8.804, 9.999, 21.088], [5.134, 9.58, 15.942], [0.167, 9.892, 17.636], [5.304, 8.535, 19.695], [8.851, 5.869, 17.37], [1.804, 0.758, 19.508], [1.804, 3.284, 19.697], [7.054, 0.792, 21.464], [7.117, 8.665, 15.982], [0.028, 4.607, 17.734], [8.71, 7.315, 15.986], [7.053, 7.417, 19.985], [3.552, 6.043, 21.456], [5.415, 7.089, 15.734], [3.511, 2.922, 15.626], [1.804, 10.0, 21.09], [3.555, 8.851, 21.516], [8.802, 0.753, 19.505], [5.255, 0.516, 17.383], [5.308, 1.808, 15.734], [6.882, 1.94, 17.868], [1.72, 1.767, 15.618], [7.024, 7.193, 17.868], [6.853, 3.104, 16.124], [3.554, 0.793, 21.46], [1.804, 8.534, 19.697], [7.186, 9.474, 14.205], [5.304, 6.01, 19.503], [1.655, 5.829, 17.421], [3.554, 2.168, 19.989], [8.804, 3.278, 19.7], [5.304, 4.752, 21.085], [7.051, 3.603, 21.515], [3.552, 7.419, 19.986], [0.152, 3.193, 16.146], [7.053, 8.851, 21.512], [3.522, 8.42, 16.27], [3.528, 1.908, 17.676], [0.055, 3.6, 21.515], [7.171, 4.676, 17.361], [5.305, 10.002, 21.088], [8.805, 8.53, 19.697], [0.051, 6.041, 21.465], [8.867, 0.596, 17.381], [1.816, 7.151, 15.962], [8.807, 6.002, 19.504], [1.82, 0.507, 17.354], [1.798, 6.007, 19.506], [3.554, 3.602, 21.514], [7.362, 4.13, 14.418], [0.021, 8.457, 16.07], [0.053, 7.413, 19.99], [1.951, 9.663, 15.684], [5.495, 5.927, 17.363], [3.464, 9.753, 17.781], [0.054, 8.85, 21.516], [7.053, 6.044, 21.456], [8.984, 9.818, 15.874], [1.803, 4.751, 21.088], [7.053, 2.166, 19.99], [0.044, 7.171, 17.815], [4.937, 4.366, 16.108], [0.054, 2.165, 19.989], [5.304, 3.285, 19.694], [2.088, 4.254, 16.24], [8.731, 2.203, 16.138], [0.17, 1.911, 17.8], [5.306, 0.759, 19.508], [8.804, 4.75, 21.088], [0.052, 0.79, 21.46], [3.61, 6.883, 17.786], [9.824, 2.76, 12.165], [9.093, 4.41, 10.475], [1.64, 0.36, 14.197], [3.445, 3.138, 13.607], [9.433, 4.839, 15.668], [5.493, 5.588, 14.423]]}, "run_times": ["melt and quench of 2 cells with the learned potential PET-MAD, 64 runs (150 atoms): 2,123 to 4,184 s each on 4 vCPUs (AMD EPYC, Intel Xeon).", "r²SCAN relaxation, 127 runs (150 atoms): 63 to 584 s each on 16 vCPUs (AMD EPYC, Intel Xeon).", "HSE06 single point, 4 runs (150 atoms): 293 to 664 s each on 16 vCPUs (AMD EPYC)."]}